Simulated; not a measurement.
{"subject": "Diffusion of one Nb adatom on bare ZrN(100)", "series": ["Adatoms on bare ZrN(100), in which the adatom changes", "Nb adatoms on bare faces of compounds and semiconductors, in which the substrate changes"], "substrate": "The cell has Zr₃₆N₃₆ and one adatom, in 9.71 × 9.71 Å at 90°, and is 22.4 Å high. The slab was cut from the bulk crystal, with 4 atomic layers. The lowest 2 are held at the bulk's places. Its lattice constants are r²SCAN+rVV10's. The clean slab was relaxed in each semilocal method, also from one random shake, which found nothing lower by over 0.02 eV.", "method": {"r²SCAN+rVV10": "Plane-wave PAW in the DFT code, with a cutoff of 510 eV (the middle of a smooth one), 3 × 3 k-points centred on Γ, Gaussian smearing of 0.15 eV extrapolated to zero, and a dipole correction. Spin is collinear, with a free moment. Each site and saddle is converged to 0.03 eV/Å on DFT's own forces, and each saddle's DFT curvature along its path is negative or nearly zero, unless a doubt says otherwise. Forces had an SCF tolerance of 1e-6 eV an atom, which is looser than the default. Each energy had the default, and the program's search for lower electronic states.", "rev-vdW-DF2": "Converged in the same way in the same cell, with a cutoff of 510 eV. Its points began at r²SCAN+rVV10's, and it had no search of its own for other sites or paths.", "RPBE": "Converged in the same way in the same cell, with a cutoff of 510 eV. Its points began at r²SCAN+rVV10's, and it had no search of its own for other sites or paths.", "search": "The learned potential PET-MAD-S v1.6.0 and then PET-OMat-S v1.0.0, corrected to this case's 12 r²SCAN+rVV10 points, proposed the structures. From 6 unlike places it found 2 sites and traced 1 path between sites. Exchange with the surface's atoms isn't covered. Every energy here is DFT's, but which sites a saddle joins, and the stability of each point in other directions, rest on that corrected potential.", "left_out": "The energies have no zero-point or thermal part, and no spin–orbit coupling. The cell is neutral, and the surface has no defects but those named."}, "known_errors": ["Against 87 measured barriers on flat faces, mostly of metals, r²SCAN+rVV10's median error is 26% (0.08 eV), more often too high than too low, which misses our mark of 20%. Between cases that share an adatom or a substrate and differ by over 0.1 eV, it has the right order in 169 of 186 pairs, with a mean error of 47% of the mean difference. The measurements have errors too, and those of different laboratories sometimes differ severalfold. Only 9 of them aren't on metals (Ge(001), Si(001), TiO2(110), graphene), and there the median error is 31% (0.09 eV), or 26% in PBEsol.", "Against 26 measured adsorption energies of metal atoms, nearly all on metals, r²SCAN+rVV10's median error is 26% (0.53 eV; always guessing the measured median gives 15%), and it binds too strongly in 21. That misses our mark of 10%.", "A harder search from other starts, begun on another potential, was made for 19 random cases of this sort (4 slower ones, on the less symmetric faces above all, had not ended, and may do worse). It changed 1 of 18 barriers by over 0.03 eV (+0.12 eV), and 3 more had a value in only one of the searches. Rearranged structures are only met by chance, and it met one over 0.1 eV below the usual search's lowest in 4 of those cases. In one its lowest site was 0.1 eV (3%) lower.", "Thicker or wider slabs of this sort weren't tried with an adatom."], "meanings": "An adsorption energy is from the clean slab and the free atom, and is negative where the atom binds. A barrier for hopping is the highest saddle on the lowest route that was found from the adatom's lowest site to a copy of it, less that site's energy. A structure counts as rearranged, and not as a site, if an atom of the slab has left its place, or if the adatom lies over 2 Å below where it would touch the slab from above (by covalent radii).", "doubts": ["Some of these results are doubtful; see the notes after them."], "energies_eV": {"barrier for hopping, in the easiest direction": {"r²SCAN+rVV10": 1.253, "rev-vdW-DF2": 1.068, "RPBE": 1.142}, "adsorption energy": {"r²SCAN+rVV10": -3.775, "rev-vdW-DF2": -4.34, "RPBE": -3.355}}, "agreement_between_methods": ["The barrier for hopping spans 0.185 eV among these 3 methods, or 16% of their mean size.", "The adsorption energy spans 0.985 eV among these 3 methods, or 26% of their mean size.", "They agree on the sign of each energy that more than one of them gives."], "rates_per_second": {"about": "At 25, 100, 250 and 400 °C, for crossing one copy of that saddle from the site that its barrier counts from, by transition-state theory with no tunnelling or recrossing. Every method takes r²SCAN+rVV10's prefactors, which treat the adatom alone, on a held slab, as a quantum harmonic oscillator. The prefactors haven't been checked against measurements, and an error of 0.1 eV in a barrier changes a rate 49-fold at 25 °C and 5.6-fold at 400 °C.", "hopping, in the easiest direction": {"prefactor": "4.1e12, 4.1e12, 4.0e12, 4.0e12 (from vibrations of 3.4, 3.4 and 7.3 THz at the site, and 4.5 and 4.6 THz across the saddle)", "r²SCAN+rVV10": "2.7e-9, 4.9e-5, 3.4e0, 1.7e3", "rev-vdW-DF2": "3.7e-6, 1.5e-2, 2.1e2, 4.1e4", "RPBE": "2.1e-7, 1.5e-3, 4.0e1, 1.1e4", "fastest_over_slowest": "1.3e3, 3.2e2, 61, 24"}}, "routes_in_r²SCAN+rVV10": {"barrier for hopping, in the easiest direction": "Routes of this height span the whole plane. On the corrected potential one of them has 1 move, of 3.2 Å, and advances by (-3.2, 0.0) Å."}, "sites_and_saddles_in_r²SCAN+rVV10": {"lowest site": {"nearest_neighbours_A": "1 N at 1.97, 4 Zr at 2.95", "height_over_the_clean_slab's_outermost_atom_A": 1.82, "most_displaced_atom_of_the_slab": "N, by 0.15 Å", "adatom's_Bader_charge_e": -0.21, "adatom's_Hirshfeld_moment_muB": 0.0, "change_in_the_work_function_eV": 0.28, "atoms_around_the_adatom_A": "Nb 0.00 0.00 0.00; N 0.00 0.00 -1.97; Zr -1.63 -1.63 -1.84; Zr -1.63 1.63 -1.84; Zr 1.63 -1.63 -1.84; Zr 1.63 1.63 -1.84; N -3.30 0.00 -1.91; N 3.30 0.00 -1.91; N 0.00 -3.30 -1.91; N 0.00 3.30 -1.91; Zr 0.00 0.00 -4.09"}, "saddle of the hop": {"energy_over_the_lowest_site_eV": 1.253, "nearest_neighbours_A": "1 N at 2.19, 1 N at 2.32, 2 Zr at 2.57", "height_over_the_clean_slab's_outermost_atom_A": 1.73, "most_displaced_atom_of_the_slab": "Zr, by 0.17 Å", "adatom's_Bader_charge_e": 0.24, "adatom's_Hirshfeld_moment_muB": 0.95, "cell's_moment_muB": 1.07, "change_in_the_work_function_eV": 0.42, "adatom's_rough_share_of_the_motion_along_the_path": 0.9, "atoms_around_the_adatom_A": "Nb 0.00 0.00 0.00; N -1.41 0.00 -1.67; N 1.62 0.00 -1.66; Zr 0.11 1.78 -1.85; Zr 0.12 -1.79 -1.85; Zr -3.15 1.63 -1.83; Zr -3.15 -1.63 -1.83; N -1.54 3.29 -1.79; N -1.54 -3.30 -1.79; N 1.76 3.29 -1.78; N 1.76 -3.30 -1.78; Zr 3.36 1.62 -1.83; Zr 3.36 -1.62 -1.84"}}, "clean_surface": {"work_function_eV": {"r²SCAN+rVV10": 2.27, "rev-vdW-DF2": 2.72, "RPBE": 2.16}, "top_layer's_d_band_centre_from_the_Fermi_level_eV": {"r²SCAN+rVV10": {"Zr": 1.39}}}, "free_atom": {"moment_muB": {"r²SCAN+rVV10": 5.0, "rev-vdW-DF2": 5.0, "RPBE": 5.0}, "has_fractional_occupations_in": ["rev-vdW-DF2"]}, "notes_on_the_results": {"doubts": ["For the lowest site, saddle of the hop and clean slab, the program warned in r²SCAN+rVV10 that some electron density remains in the middle of the vacuum.", "For the lowest site, saddle of the hop and clean slab, the program warned in rev-vdW-DF2 that some electron density remains in the middle of the vacuum.", "For the lowest site, saddle of the hop and clean slab, the program warned in RPBE that some electron density remains in the middle of the vacuum."]}, "run_times": ["r²SCAN+rVV10 relaxation of a clean slab (72 atoms): 314 s on 16 vCPUs (AMD EPYC).", "search for sites and paths on the learned potential PET-MAD-S v1.6.0 (73 atoms): 81 s on 8 vCPUs (AMD EPYC).", "r²SCAN+rVV10 single points that steer the search in the DFT code, 2 runs (73 atoms): 22 to 25 s each on one H100.", "search for sites and paths on the learned potential PET-OMat-S v1.0.0, corrected to the DFT points so far, 3 runs (73 atoms): 57 to 110 s each on 8 vCPUs (Intel Xeon).", "r²SCAN+rVV10 points that settle a minimum, and its search for lower states, in the DFT code, 2 runs (73 atoms): 38 to 66 s each on one H100.", "r²SCAN+rVV10 points that settle a saddle, and its search for lower states, in the DFT code (73 atoms): 68 s on one H100.", "r²SCAN+rVV10 single point of a clean slab, with the search for lower states, in the DFT code (72 atoms): 300 s on 16 vCPUs (AMD EPYC).", "r²SCAN+rVV10 states of a free atom in the DFT code (1 atoms): 89 s on 8 vCPUs (AMD EPYC).", "r²SCAN+rVV10 single points for the adatom's vibrations in the DFT code, 2 runs (73 atoms): 42 to 47 s each on one H100.", "rev-vdW-DF2 relaxation of a clean slab, 2 runs (72 atoms): 18 to 188 s each on 16 vCPUs (AMD EPYC).", "rev-vdW-DF2 single point of a clean slab, with the search for lower states, in the DFT code (72 atoms): 168 s on 16 vCPUs (AMD EPYC).", "rev-vdW-DF2 states of a free atom in the DFT code (1 atoms): 48 s on 8 vCPUs (AMD EPYC).", "rev-vdW-DF2 points that settle a minimum, and its search for lower states, in the DFT code (73 atoms): 30 s on one H100.", "rev-vdW-DF2 points that settle a saddle, and its search for lower states, in the DFT code (73 atoms): 115 s on one H100.", "RPBE relaxation of a clean slab, 2 runs (72 atoms): 15 to 161 s each on 16 vCPUs (AMD EPYC).", "RPBE single point of a clean slab, with the search for lower states, in the DFT code (72 atoms): 232 s on 16 vCPUs (AMD EPYC).", "RPBE states of a free atom in the DFT code (1 atoms): 28 s on 8 vCPUs (AMD EPYC).", "RPBE points that settle a minimum, and its search for lower states, in the DFT code (73 atoms): 32 s on one H100.", "RPBE points that settle a saddle, and its search for lower states, in the DFT code (73 atoms): 190 s on one H100."]}